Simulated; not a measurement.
{"formula": "Ba2Bi2O7", "space_group": "Imma", "property": "large polarons", "method": {"name": "r²SCAN, by Fröhlich's model and Feynman's solution of it, from the band masses, the Born charges and the vibrations at Γ", "program": "dft", "known_error": "In our tests on six simple semiconductors and halides, the electrons' coupling lay within 20% of the value that follows from measurements in five (listed by Devreese, arXiv:cond-mat/0004497) and was half of it in CuCl (whose measured phonon we took from memory), and holes, edges of d or f bands and compounds of Pb, Bi or Po weren't tested."}, "notes": ["Spin–orbit coupling is left out. Where the edge is made of the p, d or f levels of Bi, it can change a mass severalfold, and the other values change with the mass.", "Masses are in electron masses, at the polar phonons' energy from each band edge, and α is the Fröhlich coupling. The model leaves out short-range forces, which can trap a carrier whatever its α.", "Here k is in the reciprocal vectors of the cell that is given.", "The remaining notes are on the crystal's structure and ground state.", "The ground state's two gaps alone don't show whether spin–orbit coupling has inverted the bands."], "caution": "Some of these results are doubtful; see the notes after them.", "structure": {"cell": {"a": 8.011, "b": 11.038, "c": 8.175}, "sites": [["Ba", "4a", 0, 0, 0], ["Ba", "4c", 0.25, 0.25, 0.25], ["Bi", "4b", 0, 0, 0.5], ["Bi", "4d", 0.25, 0.25, 0.75], ["O", "4e", 0, 0.25, 0.8512], ["O", "8h", 0, 0.0915, 0.2851], ["O", "16j", 0.204, 0.1192, 0.5673]], "relaxed_in": "r²SCAN", "starting_structure": "a guess, made by putting other elements into another crystal's structure, and relaxing or resizing it with learned potentials"}, "values": {"electron_frohlich_coupling": 1.4, "electron_polaron_binding_meV": 67, "electron_polaron_mass_m_e": 0.43, "hole_frohlich_coupling": null, "hole_polaron_binding_meV": null, "hole_polaron_mass_m_e": null, "mean_longitudinal_polar_phonon_meV": 47}, "ground_state": {"method": "r²SCAN", "program": "dft", "energy_above_hull_meV_per_atom": 0, "magnetic_order": "none"}, "notes_on_the_results": {"notes": ["ε∞ is 5.23 and ε₀ is 18.4, and 1/ε∞ − 1/ε₀, as a mean over directions, is 0.137. The longitudinal polar modes that screen most lie between 21 and 77 meV. One mean stands for them only roughly.", "Electrons, at Γ: the conductivity mass is 0.33, and α uses ⟨√m⟩² = 0.33. Summed over the polar modes, α is 1.40, and with a mean phonon of 47 meV the length √(ħ/2mω) is 15.6 Å. The polaron is bound by 67.0 meV, and its mass is 0.43.", "Holes, at the zone-boundary point k = (0.5, 0, 0.5): the conductivity mass is 1.9, and α uses ⟨√m⟩² = 2.3. Summed over the polar modes, α is 3.65, and with a mean phonon of 48 meV the length √(ħ/2mω) is 5.8 Å. The polaron is bound by 184 meV, and its mass is 5.9. With the band's anisotropy, the coupling is taken to add to the polaron's mass as α = 4.55 would in a round band. By direction and band, the masses run from about 1.1 to 9.2 or more, so one mass stands for them only roughly. So heavy a carrier, with so short a length, may really be a small polaron, which this model doesn't describe. None of these numbers for the holes counts as a value, since in r²SCAN another valley at a point near k = (0, 0, 0.35), or a flat stretch of the band, lies within 0.05 eV of their edge, and the model leaves that out.", "With so narrow a calculated gap, ε∞ and a light band's mass can be far off, and the polarons' values with them.", "Spin–orbit coupling may invert the bands, and these values, which leave it out, could then be far off.", "The remaining notes are on the crystal's structure and ground state.", "At its size, the gap in r²SCAN is typically 20 to 40% too narrow, by our tests, and can be under half the real one."]}, "run_times": {"this_property": ["r²SCAN DFPT Γ-point phonons, permittivity and Born charges with their ground state (22 atoms, 4×4×4 k-mesh, 4×4×4 k-mesh for the density and further k-points of its own for the field's response): 2.5 min on 16 vCPUs (AMD EPYC).", "r²SCAN single point with band energies, 4 runs (22 atoms, 4×4×4 k-mesh): from 9 s (bands at 15 k-points) to 20 s (bands at 105 k-points) on 16 vCPUs (AMD EPYC), summing to 54 s.", "r²SCAN single point with band energies (22 atoms, 4×4×4 k-mesh, bands at 7 k-points): 24 s on 4 vCPUs (AMD EPYC).", "Together these used 56 vCPU-minutes."]}}